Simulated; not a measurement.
{"formula": "YAl", "space_group": "Cmcm", "property": "plasma frequency and Fermi velocity", "method": {"name": "r²SCAN", "program": "The DFT code and BoltzTraP2 26.3.1", "known_error": "In our tests on 28 metals, its plasma frequencies missed the measured ones by 13% in the median and were mostly too high, most of all in the magnets Fe and FeSn, at 1.7 and 2.6 times the measured."}, "notes": ["BoltzTraP2 interpolated the bands from 479 irreducible k-points. The sums over the Fermi surface are at 300 K, without spin–orbit coupling. The plasma frequency is Drude's, unscreened. All electrons are taken to have one mean free path λ, which isn't calculated. Correlations that make electrons heavier are left out.", "The remaining notes are on the crystal's structure and ground state.", "A crystal with this formula and space group has been made, but this one began from another, predicted structure, and needn't have the same arrangement of atoms."], "structure": {"cell": {"a": 8.974, "b": 7.467, "c": 5.62}, "sites": [["Y", "8g", 0.1845, 0.3483, 0.25], ["Al", "4a", 0, 0, 0], ["Al", "4c", 0, 0.6916, 0.25]], "relaxed_in": "r²SCAN", "starting_structure": "a calculated one from the Alexandria database"}, "values": {"plasma_frequency_eV": 2.49, "rms_fermi_velocity_1e5_m_per_s": 3.13, "resistivity_times_mean_free_path_1e-16_ohm_m2": 28.3, "lowest_plasma_frequency_eV": 1.84, "highest_plasma_frequency_eV": 2.97, "resistivity_times_mean_free_path_along_best_axis_1e-16_ohm_m2": 21.8, "resistivity_times_mean_free_path_along_worst_axis_1e-16_ohm_m2": 44.6}, "ground_state": {"method": "r²SCAN", "program": "dft", "energy_above_hull_meV_per_atom": 9, "magnetic_order": "none"}, "notes_on_the_results": {"notes": ["The plasma frequency is 2.97 eV along c, 2.53 along b and 1.84 along a, with a root mean square of 2.49. On their own k-mesh, these sums have 0.57 states per eV and atom at the Fermi level.", "The resistivity times λ is 21.8 × 10⁻¹⁶ Ω m² along c, 26.5 along b and 44.6 along a, with a harmonic mean of 28.3.", "The remaining notes are on the crystal's structure and ground state.", "The crystal lies 9 meV per atom above another structure of this formula, one built by analogy with a form of TbAl, in space group Pbcm."]}, "run_times": {"this_property": ["r²SCAN single point with band energies (8 atoms, 240 k-points, bands at 76 k-points): 13 s on 4 vCPUs (Intel Xeon).", "r²SCAN single point with band energies, 4 runs (8 atoms, 240 k-points): from 6 s (bands at 479 k-points) to 9 s (bands at 320 k-points) on 16 vCPUs (Intel Xeon), summing to 31 s.", "BoltzTraP2, band interpolation and Boltzmann transport, 3 runs (8 atoms): from 2 s (6 bands, 76 irreducible k-points) to 5 s (8 bands, 200 irreducible k-points) on 4 vCPUs (Intel Xeon), summing to 10 s.", "Together these used 9.8 vCPU-minutes."]}}